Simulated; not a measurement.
{"formula": "Sc2Pd3In", "space_group": "P-3m1", "property": "Bader charges", "method": {"name": "r²SCAN, with Bader's analysis of the density", "program": "our DFT code", "known_error": "In our tests on over 100 crystals, our DFT code's and VASP's mean charges of an element differed by 0.01 e in the median, and by about 0.3 e at most, in perchlorates, where our DFT code's match a calculation with all the electrons."}, "notes": ["Sites are numbered by element in the order of the structure's list, and are given only where an element's atoms differ by 0.05 e or more.", "A Bader charge is not an oxidation state: in a salt it's usually smaller, and in an alloy it also counts how the atoms share the space.", "Our own script averages the atoms' charges, and gives any maximum of the density on a bond between two like atoms of a non-metal or metalloid to those atoms.", "Electrons between the atoms, as in an electride, count as an atom's unless the density has a maximum there."], "structure": {"cell": {"a": 4.634, "c": 11.346}, "sites": [["Sc", "1a", 0, 0, 0], ["Sc", "1b", 0, 0, 0.5], ["Sc", "2d", "1/3", "2/3", 0.1738], ["Pd", "2c", 0, 0, 0.246], ["Pd", "2d", "1/3", "2/3", 0.4222], ["Pd", "2d", "1/3", "2/3", 0.9231], ["In", "2d", "1/3", "2/3", 0.6688]], "relaxed_in": "r²SCAN", "starting_structure": "a calculated one from the Alexandria database"}, "values": {"mean_charges_e": {"Sc": 1.63, "Pd": -1.18, "In": 0.29}, "charges_of_unlike_sites_e": {"Pd1": -1.19, "Pd2": -0.99, "Pd3": -1.36}, "mean_basin_volumes_Å3": {"Sc": 10.6, "Pd": 22.1, "In": 18.1}}, "ground_state": {"method": "r²SCAN", "program": "our DFT code", "energy_above_hull_meV_per_atom": 3, "magnetic_order": "none"}, "run_times": {"this_property": ["Our DFT code, r²SCAN single point with Bader charges (12 atoms, 540 k-points): 31 s on 4 vCPUs (AMD EPYC)."]}}